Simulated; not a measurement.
{"formula": "La3Pt4Ge2", "space_group": "C2/m", "property": "plasma frequency and Fermi velocity", "method": {"name": "r²SCAN", "program": "The DFT code and BoltzTraP2 26.3.1", "known_error": "In our tests on 28 metals, its plasma frequencies missed the measured ones by 13% in the median and were mostly too high, most of all in the magnets Fe and FeSn, at 1.7 and 2.6 times the measured."}, "notes": ["BoltzTraP2 interpolated the bands from 2023 irreducible k-points. The sums over the Fermi surface are at 300 K, without spin–orbit coupling. The plasma frequency is Drude's, unscreened. All electrons are taken to have one mean free path λ, which isn't calculated. Correlations that make electrons heavier are left out."], "values": {"plasma_frequency_eV": 2.84, "rms_fermi_velocity_1e5_m_per_s": 3.57, "resistivity_times_mean_free_path_1e-16_ohm_m2": 24.6, "lowest_plasma_frequency_eV": 2.13, "highest_plasma_frequency_eV": 3.55, "resistivity_times_mean_free_path_along_best_axis_1e-16_ohm_m2": 17.2, "resistivity_times_mean_free_path_along_worst_axis_1e-16_ohm_m2": 36.4}, "structure": {"cell": {"a": 11.297, "b": 4.349, "c": 8.686, "beta": 105.08}, "sites": [["La", "2a", 0, 0, 0], ["La", "4i", 0.3337, 0, 0.3279], ["Pt", "4i", 0.0575, 0, 0.3818], ["Pt", "4i", 0.2854, 0, 0.9309], ["Ge", "4i", 0.3908, 0, 0.7144]], "relaxed_in": "r²SCAN", "starting_structure": "a calculated one from the Alexandria database"}, "ground_state": {"method": "r²SCAN", "program": "dft", "energy_above_hull_meV_per_atom": 30, "magnetic_order": "none"}, "notes_on_the_results": {"notes": ["The plasma frequency is 3.55 eV along b, 2.67 at 5° from c and 2.13 at 5° from the normal to the bc plane, with a root mean square of 2.84. On their own k-mesh, these sums have 0.56 states per eV and atom at the Fermi level.", "The resistivity times λ is 17.2 × 10⁻¹⁶ Ω m² along b, 27.4 normal to the ab plane and 36.4 along a, with a harmonic mean of 24.6."]}, "run_times": {"this_property": ["r²SCAN single point with band energies, 8 runs (9 atoms, 240 k-points): from 13 s (bands at 121 k-points) to 33 s (bands at 1,011 k-points) on 16 vCPUs, summing to 3.4 min.", "BoltzTraP2, band interpolation and Boltzmann transport, 4 runs (9 atoms, 6 bands): from 2 s (121 irreducible k-points) to 20 s (2,023 irreducible k-points) on 4 vCPUs (AMD EPYC), summing to 32 s.", "Together these used 56 vCPU-minutes."]}}